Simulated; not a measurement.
{"formula": "C", "space_group": "Fmmm", "property": "orbital make-up of the electronic states", "method": {"name": "r²SCAN+rVV10, with Löwdin's projections of the states", "program": "our DFT code", "known_error": "In our tests on 61 crystals, our DFT code and VASP agreed within 0.05 eV on a centre and 1 point on a share nine times in ten, but another choice of orbitals often changes a share by 10 to 60% of itself, and typically moves a centre by 0.1 eV, or by 0.3 for an early metal's d and 0.7 for a metal's p."}, "notes": ["Our DFT code projects the states on free atoms' orbitals, made orthogonal by Löwdin's method, and our own script averages over energy, so counts and shares are approximate.", "A shell's centre is the mean energy of the middle 80% of its filled states, over all its element's atoms, and its marks are the means around their 10% and 90% points. Its count includes its share of the bonds, so a formally empty shell has one too.", "Energies are from the Fermi level, and states are counted down to −17 eV. A shell may have gaps between its marks, so its centre is a mean and needn't be a level. Weight in a distant band can pull a mark far out, and the centre too.", "Densities of states are of both spins, and are converged to about 5%, except beside narrow peaks and in dips. Those at the Fermi level are averaged over about 0.1 eV, so beside a steep edge they take in its tail.", "The rest of the states lies in shells that aren't named, such as most elements' outer s, or in no orbital, as between the atoms."], "caution": "The crystal's structure or ground state is in some doubt; see the notes after the results.", "structure": {"cell": {"a": 2.456, "b": 4.251, "c": 6.738}, "sites": [["C", "8h", 0, 0.1667, 0]], "relaxed_in": "r²SCAN+rVV10", "starting_structure": "a calculated one from the Alexandria database"}, "values": {"filled_shells": {"C 2p": {"electrons_per_atom": 2.9, "centre_eV": -7.2, "lower_mark_eV": -13.4, "upper_mark_eV": -3.0}}, "states_at_the_fermi_level_per_eV_per_atom": 0.008, "mean_states_per_eV_per_atom_in_ranges_from_the_fermi_level": {"−1.5 to 0 eV": 0.036, "−0.3 to 0 eV": 0.005, "0 to 0.3 eV": 0.011, "0 to 1.5 eV": 0.06}, "shares_at_the_fermi_level_percent": {"C 2p": 99, "the rest": 1}, "states_at_the_fermi_level_per_eV_per_atom_of_its_element": {"C 2p": 0.008}}, "ground_state": {"method": "r²SCAN+rVV10", "program": "our DFT code", "energy_above_hull_meV_per_atom": 0, "magnetic_order": "none"}, "notes_on_the_results": {"notes": ["Within 1.5 eV of the Fermi level the density of states, per eV and atom and averaged over about 0.1 eV, is highest (0.15) at the upper end of that range. Within 1.5 eV of the Fermi level it is lowest (0.003) at −0.05 eV.", "The remaining notes are on the crystal's structure and ground state.", "The crystal's relaxation moved far from the starting structure."]}, "run_times": {"this_property": ["Our DFT code, r²SCAN+rVV10 single point with density of states (2 atoms, 17×17×17 k-mesh, 32×32×32 k-mesh for the density of states): 7 s on 16 vCPUs (AMD EPYC)."]}}